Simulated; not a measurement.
{"formula": "KAu(NO3)4", "space_group": "P2_1/c", "property": "Mössbauer parameters", "of": {"nucleus": "197Au"}, "method": {"name": "r²SCAN", "program": "dft", "known_error": "Those of linear gold(I) were 11 to 38% too small, and those of square-planar gold(III) up to 1.9 mm/s off, most of all where the measured one is near zero."}, "notes": ["Spin–orbit coupling is left out, which can move the gradients at and beside Au. In our tests it moved some heavy elements' by next to nothing, and Bi's in Bi₂Se₃ by over half.", "The remaining notes are on the crystal's structure and ground state.", "In our tests on compounds of Rh, Ir, Pd, Pt or Au with oxygen or a halogen, the gap in r²SCAN was typically 30 to 50% narrower than HSE06's, which may itself be too wide."], "structure": {"cell": {"a": 8.496, "b": 7.068, "c": 10.087, "beta": 120.51}, "sites": [["K", "2a", 0, 0, 0], ["Au", "2d", 0.5, 0, 0.5], ["N", "4e", 0.198, 0.246, 0.336], ["N", "4e", 0.3329, 0.6078, 0.1723], ["O", "4e", 0.0669, 0.1898, 0.7213], ["O", "4e", 0.2331, 0.706, 0.1975], ["O", "4e", 0.2546, 0.2051, 0.9685], ["O", "4e", 0.2851, 0.1064, 0.309], ["O", "4e", 0.3282, 0.6508, 0.0401], ["O", "4e", 0.4304, 0.0199, 0.7519]], "relaxed_in": "r²SCAN", "starting_structure": "a calculated one from the Materials Project"}, "values": {"sites": {"Au": {"isomer_shift_mm_per_s": null, "quadrupole_splitting_mm_per_s": 0.61, "Vzz_1e21_V_per_m2": 5.66, "asymmetry": 0.22, "Vzz_axis": "at 57° to its shortest bond (to O)"}}}, "ground_state": {"method": "r²SCAN", "program": "dft", "energy_above_hull_meV_per_atom": 0, "magnetic_order": "none"}, "notes_on_the_results": {"notes": ["The parameters are for atoms at rest. Velocities are for the γ ray of 77.3 keV. The splitting has the sign of eQVzz, for the ground level's tabulated quadrupole moment Q of +547 mb (Stone, IAEA, INDC(NDS)-0833, 2021).", "At Au the isomer shift comes out as −0.08 mm/s.", "By Löwdin's projections in the DFT code, Au's d orbitals hold 9.00 electrons, and dxy + dx²−y² − (dxz + dyz)/2 − dz² is −0.45, with z along the axis of Vzz. These counts move charge from anions to cations, so they compare only between sites with like neighbours, and to about 0.03 electron. A positive imbalance makes Vzz more positive, but uneven p orbitals, which aren't counted, often outweigh it.", "The isomer shift is against a source in Pt, from the density at the nucleus by a straight line that is fitted to the measured shifts of 12 sites. It misses those by nearly a fifth of their range, so the shift isn't given as a value."]}, "run_times": {"this_property": ["r²SCAN single point with electric field gradients (36 atoms, 72 k-points): 93 s on 4 vCPUs (Intel Xeon).", "r²SCAN single point (36 atoms, 72 k-points): 24 s on 16 vCPUs (AMD EPYC).", "Together these used 13 vCPU-minutes."]}}